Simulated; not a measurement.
{"material": "amorphous Nb₀.₆Ge₀.₄O₂.₃ on Si", "family": "amorphous insulators on silicon, germanium and other cubic channels", "design": {"channel": "Si", "host": "Nb", "guest": "Ge", "share": 0.4, "nitrogen": 0}, "what": "one periodic stack of amorphous Nb₀.₆Ge₀.₄O₂.₃ and Si(001), with two interfaces", "formula": "Nb20Ge13O92Si88", "method": "A stack is periodic, with two abrupt interfaces on Si(001), and has no native oxide, interlayer, hydrogen or fixed charge. The insulator has just enough extra anions to take the electrons of the faces' cut bonds. The insulator was melted and quenched between the faces by the learned potential PET-MAD, with every mass set to 25 u, under restraints that keep the channel whole, its back bonds free of anions, the anions apart and the film unpolarised. Then r²SCAN relaxed it for up to about eight steps at one k-point, with the channel's inner planes held, and lined up the two sides by the potentials at their atoms. The insulator's edges are medians over 6 cells of the glass alone, which PET-MAD quenched and r²SCAN relaxed. They are from PBE0 with 1/ε∞ of exact exchange, in one snapshot of PET-MAD's zero-point and 300 K vibrations. The channel's edges are HSE06's at r²SCAN's lattice, with the valence edge raised as spin–orbit coupling raises r²SCAN's. The code is our DFT code, but for the channel's lattice and spin–orbit shift and the glass's ε∞, which are VASP's.", "check_against_measurements": {"summary": "This method failed its check, against internal photoemission from one group on 12 channels and photoemission from seven groups on silicon. Between channels, a change in the insulator's conduction edge over the channel's valence edge was 0.68 eV off (root mean square), where 0.5 was allowed and predicting no change gives 0.70. A change of insulator was 0.69 eV off for electrons, against 0.64, and 0.87 for holes, against 0.92. Without silica, both were about twice as far off as predicting no change. Against internal photoemission, the conduction edges of insulators other than silica lay 0.5 eV too low on silicon, on average, and 0.5 eV too high on germanium. Barriers for holes were 0.7 eV too high on average, and Al₂O₃'s and HfO₂'s on silicon 0.9 to 2.3 eV too high. Nine of the alloy channels weren't compared, SiGe among them. The channel's gap, which the barrier for electrons subtracts, is unchecked, as are the density, the permittivity and the bonds.", "properties": {}}, "caveats": ["The potential feels no long-range field, and it sets where the ions near the interface end up, and so the interface's dipole. Melting eight pairs again in r²SCAN moved their mean barriers by up to 0.7 eV, and the standard errors leave that out.", "A stack has a gap if r²SCAN gives it over 0.3 eV at its one k-point. The others are averaged in, and the mean is unsound if they are the majority.", "By our own rule, a cell is partly crystallised if its cations' strongest Bragg peak is over half a perfect crystal's. Glassy ones have 0.15 to 0.4 of it, and some lie between.", "The hybrid's gaps of these glasses can miss those of real films by about 2 eV either way. Silica's is 9.9 eV against a measured 8.9 (Afanas'ev and Stesmans, 2000)."], "this_stack": {"electron_barrier_ev": 1.664, "hole_barrier_ev": 3.404, "r2scan_gap_at_one_k_point_ev": 0.284}, "mean_of_all_stacks": {"electron_barrier_ev": 1.061, "hole_barrier_ev": 4.006, "percent_with_a_gap": 50.0}, "partly_crystallised": false, "strongest_bragg_peak_of_the_cations": 0.23, "mean_atom_of_the_channel_faces": {"bonds_to_insulator_anions": 2.062, "bonds_to_insulator_cations": 0.062, "bonds_along_the_face": 0.0, "share_with_under_four_bonds": 0.0}, "largest_force_left_ev_angstrom": 0.147, "quench_ps": 14.4, "structure_from_learned_potential": {"lattice_angstrom": [[10.88, 0.0, 0.0], [0.0, 10.88, 0.0], [0.0, 0.0, 33.093]], "sites_fractional": [["Si", 0.9651, 0.972, 0.4085], ["Si", 0.2731, 0.2622, 0.4118], ["Si", 0.0282, 0.5293, 0.4172], ["Si", 0.2499, 0.7403, 0.4175], ["Si", 0.4627, 0.9606, 0.4098], ["Si", 0.7487, 0.2474, 0.4065], ["Si", 0.4771, 0.4747, 0.4079], ["Si", 0.7704, 0.7593, 0.4097], ["Si", 0.1195, 0.3711, 0.3748], ["Si", 0.3731, 0.1178, 0.3698], ["Si", 0.1257, 0.8687, 0.3735], ["Si", 0.3688, 0.6235, 0.3705], ["Si", 0.6251, 0.3757, 0.3671], ["Si", 0.8654, 0.1144, 0.3667], ["Si", 0.6206, 0.8665, 0.3709], ["Si", 0.8823, 0.6199, 0.3706], ["Si", 0.9979, 0.2482, 0.3306], ["Si", 0.2439, 0.9969, 0.3298], ["Si", 0.0019, 0.7496, 0.3295], ["Si", 0.2443, 0.495, 0.3303], ["Si", 0.4985, 0.2456, 0.3287], ["Si", 0.7398, 0.9921, 0.3276], ["Si", 0.4969, 0.7442, 0.3292], ["Si", 0.7523, 0.5021, 0.3287], ["Si", 0.125, 0.125, 0.2877], ["Si", 0.375, 0.375, 0.2877], ["Si", 0.125, 0.625, 0.2877], ["Si", 0.375, 0.875, 0.2877], ["Si", 0.625, 0.125, 0.2877], ["Si", 0.875, 0.375, 0.2877], ["Si", 0.625, 0.625, 0.2877], ["Si", 0.875, 0.875, 0.2877], ["Si", 0.0, 0.0, 0.2466], ["Si", 0.25, 0.25, 0.2466], ["Si", 0.0, 0.5, 0.2466], ["Si", 0.25, 0.75, 0.2466], ["Si", 0.5, 0.0, 0.2466], ["Si", 0.75, 0.25, 0.2466], ["Si", 0.5, 0.5, 0.2466], ["Si", 0.75, 0.75, 0.2466], ["Si", 0.125, 0.375, 0.2055], ["Si", 0.375, 0.125, 0.2055], ["Si", 0.125, 0.875, 0.2055], ["Si", 0.375, 0.625, 0.2055], ["Si", 0.625, 0.375, 0.2055], ["Si", 0.875, 0.125, 0.2055], ["Si", 0.625, 0.875, 0.2055], ["Si", 0.875, 0.625, 0.2055], ["Si", 0.0, 0.25, 0.1644], ["Si", 0.25, 0.0, 0.1644], ["Si", 0.0, 0.75, 0.1644], ["Si", 0.25, 0.5, 0.1644], ["Si", 0.5, 0.25, 0.1644], ["Si", 0.75, 0.0, 0.1644], ["Si", 0.5, 0.75, 0.1644], ["Si", 0.75, 0.5, 0.1644], ["Si", 0.125, 0.125, 0.1233], ["Si", 0.375, 0.375, 0.1233], ["Si", 0.125, 0.625, 0.1233], ["Si", 0.375, 0.875, 0.1233], ["Si", 0.625, 0.125, 0.1233], ["Si", 0.875, 0.375, 0.1233], ["Si", 0.625, 0.625, 0.1233], ["Si", 0.875, 0.875, 0.1233], ["Si", 0.9924, 0.0061, 0.0821], ["Si", 0.2515, 0.2513, 0.0818], ["Si", 0.9996, 0.5003, 0.0825], ["Si", 0.25, 0.7522, 0.082], ["Si", 0.4984, 0.0032, 0.0811], ["Si", 0.7496, 0.2503, 0.0795], ["Si", 0.5037, 0.4997, 0.0819], ["Si", 0.7466, 0.7541, 0.0856], ["Si", 0.1257, 0.3789, 0.0411], ["Si", 0.3808, 0.1327, 0.0388], ["Si", 0.1192, 0.8794, 0.0437], ["Si", 0.3871, 0.636, 0.0422], ["Si", 0.6266, 0.3766, 0.0378], ["Si", 0.8729, 0.1279, 0.036], ["Si", 0.6309, 0.8781, 0.0435], ["Si", 0.8712, 0.6326, 0.0466], ["Si", 0.028, 0.2336, 0.9979], ["Si", 0.2266, 0.023, 0.0052], ["Si", 0.9715, 0.7728, 0.0049], ["Si", 0.2766, 0.4925, 0.0059], ["Si", 0.4785, 0.2819, 0.9938], ["Si", 0.7633, 0.9748, 0.9971], ["Si", 0.5364, 0.7385, 0.9996], ["Si", 0.7386, 0.5302, 0.003], ["Nb", 0.5665, 0.6501, 0.5907], ["O", 0.3167, 0.8452, 0.6387], ["O", 0.8745, 0.8759, 0.9882], ["O", 0.3149, 0.449, 0.5963], ["O", 0.3658, 0.9101, 0.5212], ["O", 0.8301, 0.107, 0.8603], ["O", 0.2232, 0.617, 0.6634], ["O", 0.1293, 0.126, 0.988], ["O", 0.4445, 0.0539, 0.9157], ["O", 0.6855, 0.0007, 0.9562], ["O", 0.3089, 0.5398, 0.7398], ["Ge", 0.7508, 0.2954, 0.4797], ["O", 0.9322, 0.5068, 0.8007], ["O", 0.6091, 0.2109, 0.8626], ["Nb", 0.2901, 0.8982, 0.9136], ["O", 0.7612, 0.3229, 0.9088], ["Ge", 0.2825, 0.5141, 0.5495], ["O", 0.0004, 0.0542, 0.4489], ["Nb", 0.3063, 0.2879, 0.6233], ["O", 0.9874, 0.506, 0.4644], ["O", 0.428, 0.1536, 0.5199], ["O", 0.035, 0.4459, 0.6591], ["O", 0.9021, 0.464, 0.5486], ["Ge", 0.7141, 0.7877, 0.777], ["O", 0.5687, 0.7389, 0.7699], ["Ge", 0.4804, 0.0081, 0.5043], ["O", 0.8213, 0.1923, 0.514], ["O", 0.8587, 0.2678, 0.7964], ["O", 0.2786, 0.2373, 0.8936], ["O", 0.6373, 0.9517, 0.8675], ["Nb", 0.899, 0.4069, 0.9202], ["O", 0.5091, 0.0113, 0.4533], ["Ge", 0.6077, 0.3137, 0.5934], ["O", 0.3577, 0.8597, 0.4177], ["O", 0.7495, 0.9404, 0.7936], ["Nb", 0.237, 0.1418, 0.8458], ["O", 0.2587, 0.7225, 0.4681], ["O", 0.2262, 0.9899, 0.8112], ["O", 0.1584, 0.0807, 0.5177], ["Nb", 0.9713, 0.7803, 0.7116], ["O", 0.8669, 0.8681, 0.4245], ["O", 0.1162, 0.2151, 0.8134], ["O", 0.4739, 0.2507, 0.6193], ["Nb", 0.6293, 0.5991, 0.491], ["O", 0.9391, 0.3537, 0.8645], ["O", 0.0646, 0.9292, 0.6039], ["Nb", 0.7703, 0.2776, 0.8478], ["O", 0.6831, 0.4249, 0.8328], ["O", 0.823, 0.4921, 0.965], ["O", 0.9877, 0.9228, 0.836], ["Nb", 0.0234, 0.5524, 0.8456], ["O", 0.1972, 0.0101, 0.8866], ["Ge", 0.1293, 0.6312, 0.9364], ["O", 0.5121, 0.258, 0.9473], ["O", 0.2427, 0.1207, 0.6409], ["Nb", 0.4585, 0.245, 0.8899], ["O", 0.4661, 0.4135, 0.8791], ["Nb", 0.1882, 0.9573, 0.6429], ["O", 0.1391, 0.4463, 0.8258], ["Ge", 0.8415, 0.6065, 0.5638], ["O", 0.7001, 0.4281, 0.4997], ["O", 0.3379, 0.6665, 0.549], ["O", 0.6322, 0.6269, 0.9887], ["O", 0.2818, 0.9379, 0.9696], ["Nb", 0.2726, 0.2309, 0.516], ["O", 0.3221, 0.3982, 0.5138], ["Nb", 0.3929, 0.6595, 0.7643], ["O", 0.5117, 0.8121, 0.9585], ["O", 0.6304, 0.9936, 0.5242], ["O", 0.4252, 0.8391, 0.8878], ["O", 0.8654, 0.5692, 0.8843], ["Nb", 0.1282, 0.8538, 0.8054], ["O", 0.5458, 0.5555, 0.5424], ["Nb", 0.8194, 0.9442, 0.8462], ["O", 0.3958, 0.1728, 0.8337], ["O", 0.4047, 0.7503, 0.7124], ["O", 0.517, 0.7371, 0.489], ["O", 0.0607, 0.295, 0.5081], ["O", 0.2427, 0.2131, 0.4569], ["O", 0.084, 0.7075, 0.8386], ["O", 0.8027, 0.9316, 0.5944], ["O", 0.8535, 0.3128, 0.4369], ["Ge", 0.5519, 0.5103, 0.8468], ["O", 0.9553, 0.712, 0.5779], ["Ge", 0.3545, 0.7057, 0.6654], ["O", 0.9855, 0.2966, 0.9557], ["O", 0.6941, 0.1687, 0.5874], ["Ge", 0.9302, 0.8393, 0.6081], ["O", 0.3765, 0.3684, 0.4174], ["O", 0.2688, 0.7526, 0.7892], ["O", 0.1909, 0.7566, 0.9118], ["Nb", 0.0056, 0.1195, 0.5008], ["O", 0.3681, 0.3825, 0.9928], ["O", 0.6092, 0.6327, 0.8774], ["O", 0.8089, 0.8204, 0.8923], ["O", 0.7173, 0.6783, 0.4459], ["O", 0.0412, 0.634, 0.7175], ["Ge", 0.7598, 0.6821, 0.8707], ["Ge", 0.0204, 0.4526, 0.5129], ["O", 0.231, 0.2425, 0.571], ["O", 0.5287, 0.5165, 0.4509], ["Nb", 0.76, 0.0474, 0.5549], ["Nb", 0.5649, 0.9361, 0.9156], ["O", 0.1031, 0.9103, 0.6868], ["O", 0.0764, 0.3769, 0.7407], ["O", 0.7328, 0.5947, 0.6028], ["O", 0.1333, 0.6327, 0.4159], ["O", 0.2442, 0.5678, 0.9653], ["O", 0.571, 0.8039, 0.5794], ["O", 0.6582, 0.2077, 0.4455], ["O", 0.0418, 0.8643, 0.7581], ["O", 0.0147, 0.6889, 0.9673], ["O", 0.4701, 0.6308, 0.638], ["O", 0.7927, 0.7245, 0.8201], ["Nb", 0.0177, 0.347, 0.7913], ["Nb", 0.1457, 0.4837, 0.6936], ["O", 0.9075, 0.7951, 0.6578], ["O", 0.7632, 0.6675, 0.5227], ["O", 0.2672, 0.3575, 0.6721], ["O", 0.0726, 0.5132, 0.9067], ["O", 0.4555, 0.558, 0.8091], ["Ge", 0.3664, 0.7557, 0.5051], ["O", 0.8159, 0.7661, 0.736], ["O", 0.1307, 0.5418, 0.5362], ["O", 0.9244, 0.0053, 0.5329]]}, "structure_after_r2scan": {"lattice_angstrom": [[10.88, 0.0, 0.0], [0.0, 10.88, 0.0], [0.0, 0.0, 33.093]], "sites_fractional": [["Si", 0.9666, 0.9759, 0.4103], ["Si", 0.2741, 0.2663, 0.4129], ["Si", 0.0327, 0.5316, 0.4184], ["Si", 0.2548, 0.7418, 0.419], ["Si", 0.4671, 0.9602, 0.41], ["Si", 0.7501, 0.2518, 0.4061], ["Si", 0.4817, 0.4755, 0.4093], ["Si", 0.773, 0.7616, 0.4099], ["Si", 0.1212, 0.3733, 0.3748], ["Si", 0.3743, 0.1196, 0.371], ["Si", 0.1255, 0.8725, 0.3736], ["Si", 0.3728, 0.6233, 0.3707], ["Si", 0.6258, 0.3777, 0.3664], ["Si", 0.8675, 0.1163, 0.3672], ["Si", 0.6229, 0.8665, 0.3705], ["Si", 0.8844, 0.6208, 0.3713], ["Si", 0.9992, 0.2499, 0.3308], ["Si", 0.2459, 0.9982, 0.3304], ["Si", 0.0032, 0.7503, 0.3302], ["Si", 0.2458, 0.4968, 0.3309], ["Si", 0.4984, 0.2462, 0.3291], ["Si", 0.7419, 0.9933, 0.3281], ["Si", 0.4977, 0.7451, 0.3293], ["Si", 0.7545, 0.5038, 0.3289], ["Si", 0.125, 0.125, 0.2877], ["Si", 0.375, 0.375, 0.2877], ["Si", 0.125, 0.625, 0.2877], ["Si", 0.375, 0.875, 0.2877], ["Si", 0.625, 0.125, 0.2877], ["Si", 0.875, 0.375, 0.2877], ["Si", 0.625, 0.625, 0.2877], ["Si", 0.875, 0.875, 0.2877], ["Si", 0.0, 0.0, 0.2466], ["Si", 0.25, 0.25, 0.2466], ["Si", 0.0, 0.5, 0.2466], ["Si", 0.25, 0.75, 0.2466], ["Si", 0.5, 0.0, 0.2466], ["Si", 0.75, 0.25, 0.2466], ["Si", 0.5, 0.5, 0.2466], ["Si", 0.75, 0.75, 0.2466], ["Si", 0.125, 0.375, 0.2055], ["Si", 0.375, 0.125, 0.2055], ["Si", 0.125, 0.875, 0.2055], ["Si", 0.375, 0.625, 0.2055], ["Si", 0.625, 0.375, 0.2055], ["Si", 0.875, 0.125, 0.2055], ["Si", 0.625, 0.875, 0.2055], ["Si", 0.875, 0.625, 0.2055], ["Si", 0.0, 0.25, 0.1644], ["Si", 0.25, 0.0, 0.1644], ["Si", 0.0, 0.75, 0.1644], ["Si", 0.25, 0.5, 0.1644], ["Si", 0.5, 0.25, 0.1644], ["Si", 0.75, 0.0, 0.1644], ["Si", 0.5, 0.75, 0.1644], ["Si", 0.75, 0.5, 0.1644], ["Si", 0.125, 0.125, 0.1233], ["Si", 0.375, 0.375, 0.1233], ["Si", 0.125, 0.625, 0.1233], ["Si", 0.375, 0.875, 0.1233], ["Si", 0.625, 0.125, 0.1233], ["Si", 0.875, 0.375, 0.1233], ["Si", 0.625, 0.625, 0.1233], ["Si", 0.875, 0.875, 0.1233], ["Si", 0.9947, 0.0044, 0.0814], ["Si", 0.2548, 0.2447, 0.0826], ["Si", 0.9989, 0.5004, 0.0826], ["Si", 0.2498, 0.7525, 0.0818], ["Si", 0.4981, 0.0028, 0.081], ["Si", 0.7481, 0.2526, 0.0795], ["Si", 0.5034, 0.5003, 0.0817], ["Si", 0.7501, 0.7516, 0.0843], ["Si", 0.1257, 0.3708, 0.0448], ["Si", 0.3787, 0.1273, 0.0366], ["Si", 0.1233, 0.8795, 0.0415], ["Si", 0.3846, 0.635, 0.042], ["Si", 0.625, 0.3788, 0.0365], ["Si", 0.8711, 0.1288, 0.0366], ["Si", 0.6281, 0.8762, 0.0434], ["Si", 0.8761, 0.6318, 0.043], ["Si", 0.0267, 0.235, 0.9999], ["Si", 0.2244, 0.0222, 0.9998], ["Si", 0.9763, 0.7772, 0.0018], ["Si", 0.2721, 0.4835, 0.0102], ["Si", 0.474, 0.2813, 0.9944], ["Si", 0.7628, 0.9753, 0.9988], ["Si", 0.5274, 0.7428, 0.9993], ["Si", 0.7317, 0.537, 0.0015], ["Nb", 0.5696, 0.6629, 0.5912], ["O", 0.3132, 0.8553, 0.6435], ["O", 0.8736, 0.8785, 0.9892], ["O", 0.3219, 0.452, 0.5983], ["O", 0.3752, 0.9141, 0.5201], ["O", 0.8347, 0.1081, 0.852], ["O", 0.2291, 0.6169, 0.6625], ["O", 0.1249, 0.1286, 0.9868], ["O", 0.459, 0.0326, 0.9129], ["O", 0.6931, 0.9973, 0.9557], ["O", 0.2933, 0.5497, 0.7411], ["Ge", 0.757, 0.3014, 0.479], ["O", 0.9421, 0.5182, 0.8004], ["O", 0.6128, 0.2087, 0.8654], ["Nb", 0.3292, 0.8756, 0.9108], ["O", 0.7689, 0.3177, 0.9075], ["Ge", 0.2903, 0.5178, 0.5516], ["O", 0.0023, 0.0557, 0.4509], ["Nb", 0.3166, 0.2919, 0.6268], ["O", 0.9966, 0.508, 0.4659], ["O", 0.4375, 0.1581, 0.5158], ["O", 0.0637, 0.4204, 0.6558], ["O", 0.9094, 0.4797, 0.5511], ["Ge", 0.7121, 0.7792, 0.7757], ["O", 0.5646, 0.7344, 0.7724], ["Ge", 0.4919, 0.0106, 0.5036], ["O", 0.8277, 0.1987, 0.5128], ["O", 0.8732, 0.2787, 0.7964], ["O", 0.2794, 0.1924, 0.893], ["O", 0.6418, 0.9802, 0.8624], ["Nb", 0.901, 0.4112, 0.9214], ["O", 0.5248, 0.0046, 0.4527], ["Ge", 0.631, 0.3242, 0.6106], ["O", 0.3595, 0.8617, 0.4183], ["O", 0.7537, 0.9348, 0.7881], ["Nb", 0.2474, 0.1248, 0.8411], ["O", 0.2637, 0.7224, 0.4692], ["O", 0.1993, 0.0029, 0.7974], ["O", 0.1702, 0.0847, 0.5177], ["Nb", 0.9702, 0.7735, 0.7139], ["O", 0.8685, 0.8706, 0.4247], ["O", 0.1295, 0.2261, 0.8153], ["O", 0.4841, 0.2538, 0.622], ["Nb", 0.637, 0.6018, 0.4919], ["O", 0.9422, 0.3626, 0.8643], ["O", 0.0664, 0.9439, 0.6105], ["Nb", 0.78, 0.2776, 0.8477], ["O", 0.6767, 0.4093, 0.8285], ["O", 0.8133, 0.499, 0.9622], ["O", 0.979, 0.9136, 0.8399], ["Nb", 0.0261, 0.558, 0.8477], ["O", 0.238, 0.9468, 0.8691], ["Ge", 0.1339, 0.6341, 0.9371], ["O", 0.5074, 0.2485, 0.9478], ["O", 0.2441, 0.1313, 0.6463], ["Nb", 0.4622, 0.2239, 0.891], ["O", 0.451, 0.3919, 0.8762], ["Nb", 0.1869, 0.9679, 0.6504], ["O", 0.1462, 0.4556, 0.8284], ["Ge", 0.8474, 0.6235, 0.5647], ["O", 0.7125, 0.435, 0.5], ["O", 0.3477, 0.6701, 0.5504], ["O", 0.6279, 0.6359, 0.9863], ["O", 0.2635, 0.9509, 0.959], ["Nb", 0.2833, 0.2361, 0.5171], ["O", 0.3295, 0.4047, 0.515], ["Nb", 0.3878, 0.6592, 0.767], ["O", 0.4892, 0.8211, 0.9599], ["O", 0.6399, 0.0052, 0.5255], ["O", 0.4716, 0.8158, 0.8859], ["O", 0.8611, 0.5738, 0.8838], ["Nb", 0.1314, 0.8553, 0.8111], ["O", 0.5569, 0.5609, 0.544], ["Nb", 0.8091, 0.9409, 0.8422], ["O", 0.4028, 0.1602, 0.8295], ["O", 0.4034, 0.7515, 0.7151], ["O", 0.5216, 0.7374, 0.4884], ["O", 0.0664, 0.3016, 0.5124], ["O", 0.2387, 0.2213, 0.4578], ["O", 0.0942, 0.711, 0.8483], ["O", 0.8043, 0.9489, 0.5964], ["O", 0.8549, 0.3226, 0.435], ["Ge", 0.5415, 0.4846, 0.8445], ["O", 0.9576, 0.733, 0.5789], ["Ge", 0.355, 0.7121, 0.6674], ["O", 0.9822, 0.3043, 0.9584], ["O", 0.7052, 0.1889, 0.588], ["Ge", 0.93, 0.8555, 0.6114], ["O", 0.3784, 0.3715, 0.4177], ["O", 0.2768, 0.7579, 0.7956], ["O", 0.247, 0.7235, 0.9156], ["Nb", 0.0172, 0.1262, 0.5025], ["O", 0.3667, 0.3852, 0.9902], ["O", 0.5998, 0.6022, 0.8761], ["O", 0.7582, 0.8149, 0.8948], ["O", 0.722, 0.6798, 0.4461], ["O", 0.0345, 0.6249, 0.7102], ["Ge", 0.7417, 0.671, 0.871], ["Ge", 0.027, 0.4597, 0.5156], ["O", 0.2514, 0.2402, 0.5721], ["O", 0.5349, 0.5156, 0.452], ["Nb", 0.7679, 0.0647, 0.556], ["Nb", 0.5942, 0.9238, 0.9119], ["O", 0.1015, 0.9128, 0.6937], ["O", 0.0861, 0.3816, 0.7408], ["O", 0.7382, 0.6156, 0.6036], ["O", 0.1374, 0.6362, 0.4158], ["O", 0.1983, 0.5514, 0.9752], ["O", 0.5699, 0.8146, 0.5774], ["O", 0.6609, 0.2143, 0.4456], ["O", 0.0385, 0.8221, 0.7652], ["O", 0.0205, 0.7265, 0.9578], ["O", 0.4751, 0.6473, 0.6392], ["O", 0.7816, 0.7316, 0.8227], ["Nb", 0.0307, 0.3563, 0.7925], ["Nb", 0.1555, 0.481, 0.6934], ["O", 0.9047, 0.8097, 0.6606], ["O", 0.7713, 0.677, 0.5221], ["O", 0.2951, 0.3667, 0.6756], ["O", 0.0677, 0.5173, 0.9085], ["O", 0.4511, 0.5407, 0.8062], ["Ge", 0.3732, 0.7582, 0.5059], ["O", 0.811, 0.7463, 0.7355], ["O", 0.1386, 0.5484, 0.5384], ["O", 0.937, 0.0227, 0.5382]]}, "definitions": "The barrier for holes is the channel's valence edge less the insulator's, and that for electrons is the insulator's conduction edge less the channel's. By our own rule, the glass's valence edge passes over one filled level for every 20 anions, which in oxides usually puts it 0.2 to 0.7 eV under the highest, and with nitrogen can put it further. Its conduction edge passes over up to as many empty levels that are spread over fewer than ten atoms.", "run_times": ["r²SCAN and HSE06 on the channel's crystal in our DFT code (8 atoms): 26 s on 16 vCPUs (Intel Xeon).", "melt, quench and vibrations of the glass with PET-MAD, 6 runs (99 atoms): 2,229 to 2,612 s each on 4 vCPUs (AMD EPYC).", "r²SCAN relaxation of the glass in our DFT code, 6 runs (99 atoms): 161 to 704 s each on 16 vCPUs (AMD EPYC, Intel Xeon).", "levels of the glass in our DFT code, once with HSE06 and twice with dielectric-dependent PBE0, 6 runs (99 atoms): 422 to 892 s each on 16 vCPUs (AMD EPYC, Intel Xeon).", "melt and quench of the insulator on the channel with PET-MAD, 10 runs (213 atoms): 1,018 to 1,329 s each on 16 vCPUs (AMD EPYC).", "r²SCAN relaxation of the stack in our DFT code, 10 runs (213 atoms): 157 to 333 s each on 16 vCPUs (AMD EPYC, Intel Xeon)."]}